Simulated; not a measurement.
{"formula": "La2Pd5Si2", "space_group": "P4/mmm", "property": "plasma frequency and Fermi velocity", "method": {"name": "r²SCAN", "program": "The DFT code and BoltzTraP2 26.3.1", "known_error": "In our tests on 28 metals, its plasma frequencies missed the measured ones by 13% in the median and were mostly too high, most of all in the magnets Fe and FeSn, at 1.7 and 2.6 times the measured."}, "notes": ["BoltzTraP2 interpolated the bands from 792 irreducible k-points. The sums over the Fermi surface are at 300 K, without spin–orbit coupling. The plasma frequency is Drude's, unscreened. All electrons are taken to have one mean free path λ, which isn't calculated. Correlations that make electrons heavier are left out."], "structure": {"cell": {"a": 4.312, "c": 8.954}, "sites": [["La", "1a", 0, 0, 0], ["La", "1b", 0, 0, 0.5], ["Pd", "1c", 0.5, 0.5, 0], ["Pd", "4i", 0, 0.5, 0.2321], ["Si", "2h", 0.5, 0.5, 0.3634]], "relaxed_in": "r²SCAN", "starting_structure": "a calculated one from the Alexandria database"}, "values": {"plasma_frequency_eV": 3.66, "rms_fermi_velocity_1e5_m_per_s": 4.64, "resistivity_times_mean_free_path_1e-16_ohm_m2": 18.4, "lowest_plasma_frequency_eV": 3.26, "highest_plasma_frequency_eV": 3.84, "resistivity_times_mean_free_path_along_best_axis_1e-16_ohm_m2": 17.1, "resistivity_times_mean_free_path_along_worst_axis_1e-16_ohm_m2": 21.7}, "ground_state": {"method": "r²SCAN", "program": "dft", "energy_above_hull_meV_per_atom": 24, "magnetic_order": "none"}, "notes_on_the_results": {"notes": ["The plasma frequency is 3.84 eV in the ab plane and 3.26 along c, with a root mean square of 3.66. On their own k-mesh, these sums have 0.44 states per eV and atom at the Fermi level.", "The resistivity times λ is 17.1 × 10⁻¹⁶ Ω m² in the ab plane and 21.7 along c, with a harmonic mean of 18.4."]}, "run_times": {"this_property": ["r²SCAN single point with band energies (9 atoms, 294 k-points, bands at 56 k-points): 21 s on 4 vCPUs (AMD EPYC).", "r²SCAN single point with band energies, 6 runs (9 atoms, 294 k-points): from 9 s (bands at 126 k-points) to 14 s (bands at 320 k-points) on 16 vCPUs (AMD EPYC), summing to 68 s.", "BoltzTraP2, band interpolation and Boltzmann transport, 4 runs (9 atoms, 5 bands): from 5 s (56 irreducible k-points) to 12 s (792 irreducible k-points) on 4 vCPUs (AMD EPYC), summing to 29 s.", "Together these used 21 vCPU-minutes."]}}